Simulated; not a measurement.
{"formula": "Li2(N2H4)(BH4)2", "space_group": "P2_12_12_1", "property": "Bader charges", "method": {"name": "r²SCAN+rVV10, with Bader's analysis of the density", "program": "our DFT code", "known_error": "In our tests on over 100 crystals, our DFT code's and VASP's mean charges of an element differed by 0.01 e in the median, and by about 0.3 e at most, in perchlorates, where our DFT code's match a calculation with all the electrons."}, "notes": ["Sites are numbered by element in the order of the structure's list, and are given only where an element's atoms differ by 0.05 e or more.", "A Bader charge is not an oxidation state: in a salt it's usually smaller, and in an alloy it also counts how the atoms share the space.", "Our own script averages the atoms' charges, and gives any maximum of the density on a bond between two like atoms of a non-metal or metalloid to those atoms.", "The remaining notes are on the crystal's structure and ground state.", "The gap in r²SCAN+rVV10 is typically 20 to 30% too narrow, by our tests."], "caution": "The crystal's structure or ground state is in some doubt; see the notes after the results.", "structure": {"cell": {"a": 6.72, "b": 7.398, "c": 11.429}, "sites": [["Li", "4a", 0.2505, 0.0928, 0.2324], ["Li", "4a", 0.2384, 0.5822, 0.2572], ["B", "4a", -0.005, 0.9394, 0.8905], ["B", "4a", 0.0038, 0.8449, 0.2798], ["N", "4a", 0.0854, 0.963, 0.584], ["N", "4a", 0.1154, 0.392, 0.9125], ["H", "4a", -0.0073, 0.0445, 0.8072], ["H", "4a", 0.0068, 0.9869, 0.3345], ["H", "4a", 0.0241, 0.0216, 0.9808], ["H", "4a", -0.0006, 0.7211, 0.3502], ["H", "4a", 0.0718, 0.0998, 0.592], ["H", "4a", 0.1009, 0.2561, 0.9244], ["H", "4a", 0.1657, 0.3624, 0.6013], ["H", "4a", 0.1405, 0.3388, 0.285], ["H", "4a", 0.1442, 0.9441, 0.5027], ["H", "4a", 0.1502, 0.8339, 0.2172], ["H", "4a", 0.1253, 0.8253, 0.878], ["H", "4a", 0.195, 0.4396, 0.9821]], "relaxed_in": "r²SCAN+rVV10", "starting_structure": "a measured one from the Crystallography Open Database"}, "values": {"mean_charges_e": {"Li": 0.9, "B": 1.78, "N": -0.83, "H": -0.31}, "charges_of_unlike_sites_e": {"H1": -0.68, "H2": -0.67, "H3": -0.63, "H4": -0.66, "H5": 0.41, "H6": 0.41, "H7": -0.66, "H8": -0.68, "H9": 0.39, "H10": -0.68, "H11": -0.66, "H12": 0.4}, "mean_basin_volumes_Å3": {"Li": 3.4, "B": 3.8, "N": 14.5, "H": 8.1}}, "ground_state": {"method": "r²SCAN+rVV10", "program": "our DFT code", "energy_above_hull_meV_per_atom": 121, "magnetic_order": "none"}, "notes_on_the_results": {"notes": ["The remaining notes are on the crystal's structure and ground state.", "The crystal's relaxation moved far from the starting structure.", "Its volume ends 10% smaller than in the measured structure from which it began. The calculation leaves out thermal and zero-point expansion."]}, "run_times": {"this_property": ["Our DFT code, r²SCAN+rVV10 single point with Bader charges (72 atoms, 90 k-points): 39 s on 16 vCPUs (AMD EPYC)."]}}